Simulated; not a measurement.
{"formula": "Ca3ZnGe5O14", "space_group": "P321", "property": "refractive index and optical absorption", "method": {"name": "r²SCAN by independent particles, moved to HSE06's gap, without excitons, local fields, phonons or spin–orbit coupling", "program": "dft", "known_error": "In our tests on 54 crystals with direct gaps over 1.2 eV, it missed the refractive index measured below the gap by 3% on average, while Abbe numbers were about a quarter too high, and absorption near the edge was often only half the measured."}, "notes": ["Coordinates of k are in the reciprocal axes of the conventional cell.", "The remaining notes are on the crystal's structure and ground state.", "The gap in r²SCAN is typically 20 to 30% too narrow, by our tests."], "values": {"refractive_index_at_long_wavelengths": 1.79, "electronic_permittivity": 3.19, "refractive_index_at_589_nm": 1.81, "refractive_index_at_589_nm_by_polarisation": {"across c": 1.79, "along c": 1.84}, "birefringence_at_long_wavelengths": 0.044, "birefringence_at_589_nm": 0.045, "abbe_number": 49, "onset_of_direct_absorption_at_1_per_μm_eV": 5.15, "onset_above_band_gap_eV": 0.62, "onset_of_direct_absorption_at_10_per_μm_eV": 6.13, "direct_absorption_at_589_nm_per_μm": 0, "efficiency_of_an_ideal_solar_cell_0.5_μm_thick_by_direct_absorption_percent": 0.0}, "structure": {"cell": {"a": 8.013, "c": 5.071}, "sites": [["Ca", "3e", 0.4138, 0, 0], ["Zn", "1a", 0, 0, 0], ["Ge", "2d", "1/3", "2/3", 0.5229], ["Ge", "3f", 0.7598, 0, 0.5], ["O", "2d", "1/3", "2/3", 0.1864], ["O", "6g", 0.0845, 0.2318, 0.258], ["O", "6g", 0.1434, 0.6797, 0.6848]], "relaxed_in": "r²SCAN", "starting_structure": "a calculated one from the Alexandria database"}, "ground_state": {"method": "r²SCAN", "program": "dft", "energy_above_hull_meV_per_atom": 25, "magnetic_order": "none"}, "notes_on_the_results": {"notes": ["Every transition is moved up by 1.27 eV, which makes the least direct gap 4.61 eV, as in HSE06. The band gap in HSE06 is 4.54 eV, and without phonons nothing is absorbed between the two.", "The transition across r²SCAN's least direct gap, at a point near k = (0, 0, 0.02), is weak: its Kane energy 2|p|²/m is 0.04 eV, as a mean over polarisations (0.06 across c and 0.00 along c). The first transition at that point whose mean Kane energy is 1 eV or more lies 0.60 eV higher.", "Direct absorption that is under 1 per μm, but can still matter in a thick piece, begins at the least direct gap of 4.61 eV.", "The polarisations' onsets lie close together: their spread, from where one reaches 1 per μm to where all do, is 0.08 eV.", "Up to 12 eV, the mean ε₂, smoothed, has a peak of 4.0 at 11.3 eV.", "The onsets share the error of HSE06's gap. In our tests on crystals other than halides to which it gave 4 to 6 eV, HSE06 missed 14 measured band gaps by 0.4 eV on average, nearly always too narrow, and 28 edges of absorption by as much, either way."]}, "run_times": {"this_property": ["HSE06 single point with band energies (23 atoms, 36 k-points, bands at 4 k-points): 58 s on 16 vCPUs (AMD EPYC).", "r²SCAN single point with independent-particle optics, 2 runs (23 atoms, 72 k-points): 36 s (1 k-point for the optics, 50 empty bands) and 12 min (79 empty bands) on 4 vCPUs (AMD EPYC).", "Together these used 66 vCPU-minutes."]}}